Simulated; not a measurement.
{"formula": "BaGa2SiSe6", "space_group": "P1", "property": "electronic permittivity and Born charges", "method": {"name": "HSE06 perturbation theory, with the ions held, on the structure from r²SCAN+rVV10", "program": "dft", "known_error": "In our tests of HSE06 on 19 crystals without moments, the electronic permittivity was typically 2% from the measured one, and at worst 35% too low."}, "notes": ["The indices and the reflectance, at normal incidence, hold well below the gap and above the vibrations, and the polarisability is by Clausius and Mossotti's relation. A single permittivity is a mean over directions, and the single index and the reflectance follow from the mean electronic permittivity. The principal indices are listed lowest first, and the birefringence is their spread.", "Tensors have x along a and y in the plane of a and b, and a Born tensor is that of the atom at its site's listed position, with a row for each direction of the field. An element's sites are numbered in the structure's order.", "The structure's stability wasn't tested in HSE06.", "The remaining notes are on the crystal's structure and ground state.", "The gap in r²SCAN+rVV10 is typically 20 to 30% too narrow, by our tests."], "structure": {"cell": {"a": 6.411, "b": 6.518, "c": 6.644, "alpha": 98.99, "beta": 103.7, "gamma": 98.1}, "sites": [["Ba", "1a", 0, 0, 0], ["Ga", "1a", 0.5352, 0.395, 0.8318], ["Ga", "1a", 0.7988, 0.5354, 0.423], ["Si", "1a", 0.3809, 0.8255, 0.5637], ["Se", "1a", 0.1252, 0.5983, 0.2958], ["Se", "1a", 0.244, 0.131, 0.5821], ["Se", "1a", 0.4367, 0.7412, 0.8892], ["Se", "1a", 0.5724, 0.2576, 0.1487], ["Se", "1a", 0.6999, 0.8804, 0.4719], ["Se", "1a", 0.8844, 0.4487, 0.7651]], "relaxed_in": "r²SCAN+rVV10", "starting_structure": "a calculated one from the Materials Project"}, "values": {"electronic_permittivity": 6.06, "refractive_index": 2.46, "principal_refractive_indices": [2.431, 2.435, 2.516], "birefringence": 0.086, "reflectance_below_the_gap": 0.178, "electronic_polarisability_Å3_per_formula_unit": 39.2, "electronic_permittivity_tensor": [[5.95, 0.08, 0.08], [0.08, 6.14, 0.19], [0.08, 0.19, 6.08]], "born_charges_e": [{"site": "Ba", "mean": 3.1, "tensor": [[3.09, 0.06, 0.17], [-0.04, 3.09, 0.17], [0.14, 0.03, 3.11]]}, {"site": "Ga1", "mean": 2.55, "tensor": [[2.38, -0.08, 0.06], [0.32, 2.88, 0.54], [-0.17, -0.53, 2.4]]}, {"site": "Ga2", "mean": 2.6, "tensor": [[2.53, -0.27, -0.61], [0.2, 2.37, -0.17], [0.38, 0.44, 2.89]]}, {"site": "Si", "mean": 2.54, "tensor": [[2.77, 0.49, 0.61], [-0.58, 2.49, -0.33], [-0.24, 0.26, 2.37]]}, {"site": "Se1", "mean": -1.78, "tensor": [[-2.13, -0.56, -0.26], [-0.35, -1.71, -0.24], [-0.32, -0.38, -1.5]]}, {"site": "Se2", "mean": -1.77, "tensor": [[-1.33, -0.11, -0.36], [0.1, -2.22, -0.44], [-0.14, -0.42, -1.76]]}, {"site": "Se3", "mean": -1.76, "tensor": [[-1.69, 0.36, -0.09], [0.44, -2.11, 0.41], [0.04, 0.28, -1.49]]}, {"site": "Se4", "mean": -1.9, "tensor": [[-1.67, -0.2, -0.09], [-0.35, -1.51, -0.3], [-0.28, -0.15, -2.52]]}, {"site": "Se5", "mean": -1.69, "tensor": [[-2.24, 0.32, 0.34], [0.31, -1.39, -0.07], [0.3, -0.1, -1.43]]}, {"site": "Se6", "mean": -1.88, "tensor": [[-1.69, 0.01, 0.22], [-0.04, -1.9, 0.42], [0.29, 0.57, -2.06]]}]}, "ground_state": {"method": "r²SCAN+rVV10", "program": "dft", "energy_above_hull_meV_per_atom": 0, "magnetic_order": "none"}, "run_times": {"this_property": ["HSE06 single point (10 atoms, 18 k-points): 17 s on 16 vCPUs (AMD EPYC).", "HSE06 DFPT permittivity and Born charges with their ground state (10 atoms, 18 k-points, further k-points of its own for the field's response): 4.0 min on 16 vCPUs (AMD EPYC).", "Together these used 69 vCPU-minutes."]}}